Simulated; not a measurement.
{"formula": "Hg2PaBr4", "space_group": "C2/m", "property": "magnetic ground state among collinear orders", "method": {"name": "r²SCAN+rVV10", "program": "dft", "known_error": "On compounds of Ce, Yb and the actinides in our tests, it told rightly whether a magnet has a net moment or is an antiferromagnet in 29 of 41, and gave moments to 30 of 43 that have no magnetic order. Its competing phases and elements may have used any of our builds. Put on one zero, their energies agreed within 0.13 meV per atom in nine of ten, but about one magnetic run in fifty ended in another state."}, "notes": ["The moments are spins alone, and a site's is that within a sphere whose radius is about 0.4 of its atom's shortest bond.", "The values with spin–orbit coupling rest on a further run, with no atom moved and the spins started along c. All the others leave it out.", "Few compounds of Pa have been made, so a missing competing phase is likelier than usual.", "A partly filled 5f shell has several states in r²SCAN, and a calculation can end in one that is up to 0.1 eV per atom above the lowest, with another gap and another ranking of the magnetic orders.", "The moments on protactinium are the spins alone, without the orbital moment, which opposes the spin and is usually as large or larger. The real moments on protactinium, and their order, may be quite different, or they may vanish.", "The fillings of the 5f orbitals in these states weren't compared, so some of the difference between them may not be a coupling of the spins.", "r²SCAN puts the filled 5f levels of protactinium too high and the empty ones too low, so the real gap may be much wider than r²SCAN's, as it was by 1.5 to 2 eV in our tests of three dioxides."], "caution": "Some of these results are doubtful; see the notes after them.", "structure": {"cell": {"a": 18.604, "b": 4.351, "c": 6.142, "beta": 99}, "sites": [["Hg", "4i", 0.2402, 0, 0.2962], ["Pa", "2a", 0, 0, 0], ["Br", "4i", 0.1069, 0, 0.7499], ["Br", "4i", 0.4293, 0, 0.7425]], "relaxed_in": "r²SCAN+rVV10", "starting_structure": "a calculated one from the Alexandria database"}, "values": {"magnetic_order": "antiferromagnetic", "kind_of_order_is_decided_in_this_method": true, "net_moment_μB_per_formula_unit": 0.0, "site_moments_μB": {"Pa": [0.96, -0.96]}, "with_spin_orbit": {"sizes_of_spin_moments_μB": {"Pa": 0.88}}, "without_it_on_the_same_k_points": {"sizes_of_spin_moments_μB": {"Pa": 0.96}}, "list_of_orders": [{"order": "the ground state's order (spins opposed in all of the Pa–Pa pairs at 4.35 Å, none at 6.14 Å and half at 9.55 Å)", "energy_meV_per_magnetic_atom": -79}, {"order": "spins opposed in all of the Pa–Pa pairs at 4.35 Å, all at 6.14 Å and half at 9.55 Å", "energy_meV_per_magnetic_atom": -79}, {"order": "spins opposed in none of the Pa–Pa pairs at 4.35 Å, none at 6.14 Å and all at 9.55 Å", "energy_meV_per_magnetic_atom": 0.0}, {"order": "parallel spins", "energy_meV_per_magnetic_atom": 0}]}, "ground_state": {"method": "r²SCAN+rVV10", "program": "dft", "energy_above_hull_meV_per_atom": 135}, "notes_on_the_results": {"notes": ["By their coarse meshes of k-points, the list's energies can be several meV off.", "Spins are opposed in all of the Pa–Pa pairs at 4.35 Å and in none at 6.14 Å. The spins form alternating (110) layers, 4.2 Å apart.", "This is the lowest state found from 17 collinear starts. The list's distances and energies, per Pa, are from rougher runs with fewer k-points, on one structure close to the final one. With the two compared states relaxed and with the full k-points, this state lies 64 meV per Pa below parallel spins. The list leaves out further states, from 0.0 up."]}}